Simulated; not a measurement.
{"formula": "Co4MnS8", "space_group": "C2/m", "property": "lattice thermal conductivity", "of": {"temperature_K": 600}, "method": {"name": "the phonons' Boltzmann equation with three-phonon, four-phonon and isotope scattering but none by electrons or spins, and wave-like tunnelling between branches, on forces from r²SCAN", "program": "The DFT code, phono3py 4.13 and FourPhonon 1.3, with our own scripts for the force constants", "known_error": "In our test on six metals, against the lattice's part in published calculations that have the electrons' scattering, three came within 15% and three were about 2 to 4 times too high, and four carbides and nitrides that we checked for their high values were 4 to 9 times too high."}, "notes": ["The crystal is taken as perfectly ordered, and any mixing of its elements on one kind of site, as in a solid solution, would usually lower the conductivity, and greatly if their masses differ widely.", "The conductivity is a mean over directions, for the perfect lattice as it is at 0 K, whether or not that survives to this temperature.", "The force constants were fitted to the forces in 108 randomly displaced supercells, without the long-range forces of Born charges, which need a gap.", "The forces are those of the ferromagnetic state that was calculated, at 0 K. Heat that the spins carry is left out, and so is their scattering of phonons. That scattering would lower the lattice's part, above all where the spins are disordered.", "In r²SCAN the crystal has no gap, or one of under 0.1 eV. Heat that electrons carry, which is most of a good metal's, is left out, and so is their scattering of phonons. In our test, InAs, InSb and black phosphorus, whose calculated gaps are under 0.1 eV, came within 13% of their measured conductivities. Cu, TiC and θ-TaN came within 15% of the lattice's part in published calculations that have that scattering, but W was 4 times as high. Al was about 2 to 3.5 times as high as published even without it. TiN, HfN, TaC and NbC, which were checked for their high values, were 4 to 9 times as high as published lattice parts.", "The strongest bonds set the cubic forces' share, which says little of a loosely held atom.", "The carriers' medians are weighted by the heat that each mode carries, and that of the free path needn't be the product of the other two. These medians follow whichever modes still carry the heat, so more scattering can raise them.", "The carriers' speed along a direction is only its part that way, and the figures that name no direction are of the mean.", "Branches are counted from the lowest at each wavevector.", "The phonons' mesh has 630 wavevectors, and a listed mode's share of the heat is that of all its equivalent wavevectors together. The modes nearest Γ also stand for the longer waves that the mesh misses, so their shares, and those of the lowest frequencies, depend on the mesh.", "Tunnelling between branches is in the conductivity, and is left out of the shares of the heat and of the medians.", "An element's sites are numbered in the order in which the structure lists them.", "The heat capacity and the diffusivity too are the vibrations' alone.", "The supercells' electrons are smeared by 0.2 eV, which weakens any anomaly that comes from the Fermi surface.", "Wavevectors q are in the reciprocal axes of the conventional cell.", "The remaining notes are on the crystal's structure and ground state.", "Without a U, r²SCAN can turn an insulating sulfide or selenide with moments into a metal, as r²SCAN did GaV₄S₈ in our tests, though most such metals had no gap in HSE06 either.", "r²SCAN can give a metal moments that are too large, or that the real one lacks, and can choose the wrong order."], "structure": {"cell": {"a": 10.463, "b": 6.701, "c": 7.741, "beta": 131.69}, "sites": [["Co", "4g", 0, 0.2632, 0], ["Co", "4i", 0.2646, 0, 0.5073], ["Mn", "2c", 0, 0, 0.5], ["S", "4i", 0.0222, 0, 0.8284], ["S", "4i", 0.4674, 0, 0.1654], ["S", "8j", 0.2228, 0.2457, 0.6696]], "relaxed_in": "r²SCAN", "starting_structure": "a calculated one from the Alexandria database"}, "values": {"conductivity_W_per_m_K": 5.0, "conductivity_by_axis_W_per_m_K": {"a": 1.2, "b": 6.5, "c": 4.6}, "principal_conductivities_W_per_m_K": [1.2, 6.5, 7.3], "isotopically_pure_conductivity_W_per_m_K": 5.0, "conductivity_in_100_nm_grains_W_per_m_K": 4.0, "conductivity_by_axis_within_one_100_nm_grain_W_per_m_K": {"a": 0.95, "b": 5.3, "c": 3.6}, "frequency_below_which_heat_is_carried_in_100_nm_grains_cm-1": {"50%": 88, "90%": 172}, "percent_of_heat_by_the_lowest_three_branches_in_100_nm_grains": 71, "lattice_thermal_diffusivity_mm2_per_s": 2.0, "isochoric_heat_capacity_MJ_per_m3_K": 2.57, "heat_carriers": {"median_free_path_nm": 16, "median_speed_km_per_s": 3.1, "median_lifetime_ps": 5.3, "percent_of_heat_capacity_that_carries_half_the_heat": 1.8}, "heat_carriers_along_the_best_direction": {"median_speed_km_per_s": 2.7, "median_lifetime_ps": 5.1, "percent_of_heat_capacity_that_carries_half_the_heat": 1.3}, "heat_carriers_along_the_worst_direction": {"median_speed_km_per_s": 1.6, "median_lifetime_ps": 8.5, "percent_of_heat_capacity_that_carries_half_the_heat": 0.29}, "frequency_below_which_heat_is_carried_cm-1": {"50%": 81, "90%": 158}, "percent_of_heat_by_frequency_cm-1": {"0 to 40": 14, "40 to 60": 16, "60 to 80": 19, "80 to 100": 17, "100 to 120": 12, "120 to 140": 8, "140 to 160": 5, "160 to 180": 3, "180 to 200": 2, "over 200": 5}, "percent_of_heat_by_branch": {"1": 17, "2": 25, "3": 33, "4": 5, "5": 4, "6": 3, "7 to 39": 11}, "modes_that_carry_the_most_heat": [{"branch": 3, "at": "q = (0, 1/9, 1/7)", "equivalent_wavevectors": 4, "frequency_cm-1": 64, "speed_km_per_s": 6.1, "lifetime_ps": 13, "percent_of_heat": 2.3}, {"branch": 3, "at": "q = (0, 0, 1/7)", "equivalent_wavevectors": 2, "frequency_cm-1": 54, "speed_km_per_s": 6.4, "lifetime_ps": 18, "percent_of_heat": 2.2}, {"branch": 3, "at": "q = (0, 1/9, 0)", "equivalent_wavevectors": 2, "frequency_cm-1": 36, "speed_km_per_s": 6.4, "lifetime_ps": 27, "percent_of_heat": 2.1}, {"branch": 3, "at": "q = (1/5, 1/9, 0)", "equivalent_wavevectors": 4, "frequency_cm-1": 56, "speed_km_per_s": 5.8, "lifetime_ps": 10, "percent_of_heat": 1.6}, {"branch": 2, "at": "q = (0, 0, 1/7)", "equivalent_wavevectors": 2, "frequency_cm-1": 31, "speed_km_per_s": 3.8, "lifetime_ps": 31, "percent_of_heat": 1.3}, {"branch": 3, "at": "q = (1/5, 1/9, −1/7)", "equivalent_wavevectors": 4, "frequency_cm-1": 48, "speed_km_per_s": 5.7, "lifetime_ps": 9.1, "percent_of_heat": 1.2}, {"branch": 2, "at": "q = (0, 1/9, 0)", "equivalent_wavevectors": 2, "frequency_cm-1": 21, "speed_km_per_s": 3.8, "lifetime_ps": 39, "percent_of_heat": 1.1}, {"branch": 2, "at": "q = (0, 1/9, 1/7)", "equivalent_wavevectors": 4, "frequency_cm-1": 38, "speed_km_per_s": 3.9, "lifetime_ps": 14, "percent_of_heat": 1.0}], "heat_capacity_weighted_anharmonic_linewidth_percent_of_frequency": 1.9, "cubic_forces_at_classical_thermal_displacements_percent_of_harmonic": 23, "four_phonon_percent_of_heat_carrying_phonons_scattering": 8, "tunnelling_percent_of_conductivity": 7}, "ground_state": {"method": "r²SCAN", "program": "dft", "energy_above_hull_meV_per_atom": 57, "magnetic_order": "ferromagnetic"}, "notes_on_the_results": {"notes": ["The direction of the lowest principal value lies along a.", "The conductivity would be 9% higher without four-phonon scattering, and 1% lower in the relaxation-time approximation.", "Our own correction for the longest sound waves, which phono3py's mesh samples poorly, gives 9% of the conductivity.", "The grains' walls are taken to scatter every phonon. The conductivity in grains includes 0.36 W/(m K) of tunnelling, which was calculated again with the walls' scattering added to the modes' widths. The values by axis within one grain include tunnelling.", "Tunnelling isn't calculated again for the mean values without four-phonon scattering and with one isotope of each element, but is held at 0.36 W/(m K).", "By the fitted force constants, the lowest optical mode at Γ is 152 cm⁻¹, with 52% of its kinetic energy on S (27% on S1 and 17% on S2) and 48% on Co (44% on Co2); and the lowest mode of the waves that double the cell, at q = (1, 0, 1/2), is 61 cm⁻¹, with 54% of its kinetic energy on Co (28% on Co2 and 26% on Co1) and 46% on S (21% on S3 and 13% on S2). A mode can be low because its atoms are heavy, so these shares needn't show which atom is held most loosely.", "A separate calculation of its harmonic spectrum, by frozen waves, found no imaginary mode at its own wavevectors."]}, "run_times": {"this_property": ["Drawing of randomly displaced supercells: 2 s on 4 vCPUs (AMD EPYC).", "r²SCAN single point, 112 runs (spin-polarised): from 28 s (39 atoms, 32 k-points) to 3.9 min (65 atoms, 60 k-points) on 16 vCPUs (AMD EPYC), summing to 2.2 h.", "phono3py and FourPhonon, phonon Boltzmann transport with three-phonon scattering and randomly sampled four-phonon processes, after a fit of force constants to given forces (13 atoms, 630 three-phonon q-points): 7.3 min on 16 vCPUs (AMD EPYC).", "Together these used 38 vCPU-hours."]}}